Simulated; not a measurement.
{"formula": "Cs2RbBi", "space_group": "P6_3/mmc", "property": "electric field gradients and quadrupole couplings", "method": {"name": "r²SCAN+rVV10", "program": "dft", "known_error": "In our tests on 74 crystals, 83 quadrupole couplings of various elements lay typically 10% from the measured ones, and within 25% four times in five, though small ones can be far off."}, "notes": ["The gradients are for atoms at rest. Vzz is the tensor's principal value of largest size. A coupling is the size of eQVzz/h, for the isotope's tabulated quadrupole moment Q (Stone, IAEA, INDC(NDS)-0833, 2021, and for Bi arXiv:2503.19488). The gradients are calculated with harder PAW data than usual, which can change the gradients at elements other than Bi by about a tenth.", "Spin–orbit coupling is left out, which can move the gradients at and beside Bi. In our tests it moved some heavy elements' by next to nothing, and Bi's in Bi₂Se₃ by over half.", "The remaining notes are on the crystal's structure and ground state.", "Without spin–orbit coupling, the gap in r²SCAN+rVV10 of a compound of Pb, Bi or Po can be far wider than the real one, as it is in PbTe and Bi₂Te₃.", "With spin–orbit coupling a gap in r²SCAN+rVV10 is usually too narrow, so it needn't be nearer the real one than the gap without."], "values": {"sites": {"Cs": {"Vzz_1e21_V_per_m2": -4.08, "asymmetry": 0.0, "isotope": "133Cs", "quadrupole_coupling_size_MHz": 0.338, "highest_NQR_line_MHz": 0.072}, "Rb": {"Vzz_1e21_V_per_m2": 8.06, "asymmetry": 0.0, "isotope": "87Rb", "quadrupole_coupling_size_MHz": 26.0, "highest_NQR_line_MHz": 13.0}, "Bi": {"Vzz_1e21_V_per_m2": 2.46, "asymmetry": 0.0, "Vzz_axis": "along c (towards a neighbouring Cs)", "isotope": "209Bi", "quadrupole_coupling_size_MHz": 25.1, "highest_NQR_line_MHz": 4.18}}}, "structure": {"cell": {"a": 6.466, "c": 11.914}, "sites": [["Cs", "4f", "1/3", "2/3", 0.5841], ["Rb", "2b", 0, 0, 0.25], ["Bi", "2c", "1/3", "2/3", 0.25]], "relaxed_in": "r²SCAN+rVV10", "starting_structure": "a calculated one, made by putting other elements into a structure from the Materials Project or the Crystallography Open Database and relaxing it with the learned potential PET-OMat"}, "ground_state": {"method": "r²SCAN+rVV10", "program": "dft", "energy_above_hull_meV_per_atom": 15, "magnetic_order": "none"}, "notes_on_the_results": {"notes": ["By Löwdin's projections, Bi's p orbital along the axis of Vzz holds 1.36 electrons, and the two across it 1.40 each on average. These counts move charge from anions to cations, so they compare only between sites with like neighbours, and to about 0.03 electron. In our tests an imbalance of under 0.2 electron followed the gradient poorly.", "The remaining notes are on the crystal's structure and ground state.", "Spin–orbit coupling takes the ground state's density of states at the Fermi level from 0.00 to 0.95 per eV per atom."]}, "run_times": {"this_property": ["r²SCAN+rVV10 single point with electric field gradients (8 atoms, 144 k-points, 800 eV cutoff): 96 s on 4 vCPUs (Intel Xeon).", "r²SCAN+rVV10 single point (8 atoms, 144 k-points): 56 s on 4 vCPUs (Intel Xeon).", "Together these used 10 vCPU-minutes."]}}